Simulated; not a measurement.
{"formula": "Mn4OF6", "space_group": "P4_2/nmc", "property": "surface energy and band edges", "of": {"face": "(0 0 1)", "termination": "F, with 2 Mn at 1.15 Å and OF4 at 2.15 Å beneath it as cut"}, "method": {"name": "r²SCAN+U (U = 1.7 eV on Mn) on a slab", "program": "dft"}, "notes": ["The cut isn't flat, but goes round some atoms.", "The cut breaks 23.3 Mn–F (2.19 to 2.29 Å) bonds per nm², for the two new faces together.", "With a U, the d or f electrons at a face may have several states, and no other was sought.", "The slab is bare and stoichiometric. A learned potential (PET-OMat) chose its cut and starting positions, from which r²SCAN+U relaxed it.", "The remaining notes are on the crystal's structure and ground state.", "In our tests on five chlorides and bromides, the gap in r²SCAN with a U was up to 1.5 eV too narrow. We have tested no fluoride, whose gap may be several eV too narrow.", "r²SCAN+U can choose the wrong magnetic order, or give one to a crystal that really has none."], "caution": "Some of these results are doubtful; see the notes after them.", "values": {"surface_energy_J_per_m2": null, "ionisation_energy_eV": null, "electron_affinity_eV": null}, "structure": {"origin_choice": 2, "cell": {"a": 7.169, "c": 5.151}, "sites": [["Mn", "8g", 0.25, 0.0003, 0.0557], ["O", "2a", 0.75, 0.25, 0.75], ["F", "4d", 0.25, 0.25, 0.3325], ["F", "8f", 0.5409, 0.4591, 0.25]], "relaxed_in": "r²SCAN+U (U = 1.7 eV on Mn)", "starting_structure": "a calculated one from the Materials Project", "slab": {"atoms": 44, "thickness_A": 10.3, "surface_cell": {"a": 7.17, "b": 7.17, "gamma": 90.0}}}, "ground_state": {"method": "r²SCAN+U", "program": "dft", "energy_above_hull_meV_per_atom": 4, "magnetic_order": "antiferromagnetic"}, "notes_on_the_results": {"notes": ["More than 3.5 Å below the face, neighbouring atoms move 0.7 Å against each other as the slab relaxes, so it may no longer be a piece of this crystal. So its figures are unreliable, and none is given as a value.", "The remaining notes are on the crystal's structure and ground state.", "Learned potentials relaxed some other structures of this formula and put them higher, and DFT didn't calculate them, so one may still be lower.", "In its magnetic order, a distortion shifts atoms by up to 0.02 Å, which is averaged out in the structure that is given."], "on_the_method": {"known_error": "None applies, since it gives no value."}}, "run_times": {"this_property": ["The learned potential PET-OMat, first guess at the structure, which DFT may not use (22 atoms): 11 s on 4 vCPUs (AMD EPYC).", "The learned potential PET-OMat, screening and relaxations of candidate slabs, 4 runs: from 64 s (at most 96 atoms, 1 face) to 5.6 min (at most 96 atoms, 8 faces) on 16 vCPUs (AMD EPYC), summing to 14 min.", "r²SCAN+U relaxation in a fixed cell, 5 runs (spin-polarised, cell with vacuum): from 42 s (44 atoms, 12 k-points, 4 steps) to 9.6 min (132 atoms, 6 k-points, 5 steps) on 16 vCPUs, summing to 17 min.", "r²SCAN+U single point, 8 runs (spin-polarised, cell with vacuum): from 22 s (44 atoms, 12 k-points) to 5.0 min (132 atoms, 6 k-points) on 16 vCPUs, summing to 11 min.", "r²SCAN+U single point, 3 runs (22 atoms, spin-polarised): from 50 s (45 k-points) to 87 s (54 k-points) on 4 vCPUs (Intel Xeon), summing to 3.3 min.", "r²SCAN+U single point with band energies, 2 runs (spin-polarised, cell with vacuum): 5.1 min (66 atoms, 12 k-points, bands at 29 k-points) and 13 min (132 atoms, 6 k-points, bands at 17 k-points) on 16 vCPUs (Intel Xeon).", "r²SCAN+U single point with band energies, 2 runs (22 atoms, bands at 1 k-point, spin-polarised): 31 s (24 k-points) and 38 s (36 k-points) on 4 vCPUs (Intel Xeon).", "HSE06 single point, 3 runs (spin-polarised): from 66 s (22 atoms, 24 k-points) to 3.0 min (44 atoms, 6 k-points, cell with vacuum) on 16 vCPUs, summing to 6.7 min.", "Together these used 18 vCPU-hours.", "These runs were for 3 cuts of its faces together."]}}